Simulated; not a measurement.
{"formula": "BaSrAu2As2", "space_group": "P-3m1", "property": "optical response and colour of a metal", "method": {"name": "r²SCAN+rVV10", "program": "dft", "known_error": "In our tests on 21 metals, its reflectance near 633 nm missed the measured one by 4 percentage points in the median, but by 19 to 28 in copper, TiN and AuAl₂, and in an earlier test by 38 in VN."}, "notes": ["The spectrum is that of independent particles, without local fields or spin–orbit coupling. The free electrons' damping isn't calculated, but taken as 0.1 eV. The transitions between bands are smeared by 0.1 eV, and their lifetimes, which would smooth peaks and dips, are left out.", "A reflectance is a flat surface's at normal incidence, and the colour is that of its mirror reflection in daylight. They and ε are means over polarisations. The film is free-standing and has that mean ε, and the sunlight is AM1.5G. The sphere is far smaller than the wavelength, and a value for a range is a mean over photon energy.", "r²SCAN+rVV10 puts the filled d bands of Au too high, so any transitions from them begin too low, in a true metal by some tenths of an eV."], "caution": "Some of these results are doubtful; see the notes after them.", "structure": {"cell": {"a": 4.513, "c": 8.721}, "sites": [["Ba", "1a", 0, 0, 0], ["Sr", "1b", 0, 0, 0.5], ["Au", "2d", "1/3", "2/3", 0.2653], ["As", "2d", "1/3", "2/3", 0.7411]], "relaxed_in": "r²SCAN+rVV10", "starting_structure": "a calculated one from the Open Quantum Materials Database"}, "values": {"unscreened_plasma_energy_of_free_electrons_eV": null, "polarisation_of_plasmon_and_onset": "none, as they are those of the mean ε", "lowest_plasmon_eV": null, "interband_onset_eV": null, "reflectance_percent": {"450 nm": 45, "550 nm": 44, "633 nm": 41, "650 nm": 40}, "permittivity_at_633_nm": {"ε1": 13, "ε2": 11}, "interband_ε2": {"0.5 eV": 9.6, "0.75 eV": 11, "1 eV": 10, "1.25 eV": 7.0, "1.5 eV": 6.5, "2 eV": 12, "3 eV": 10, "5 eV": 7.5}, "colour_CIELAB": {"L*": 72, "a*": -2, "b*": -2, "C*": 3}, "sunlight_absorbed_by_an_opaque_piece_percent": 60, "daylight_through_a_10_nm_film_percent": 28, "width_of_hyperbolic_range_eV": 0.0, "absorption_of_a_small_sphere_in_water_um2_per_um3": {"400 to 700 nm": 12, "700 to 1350 nm": 3.1}, "mean_interband_ε2_from_800_to_2500_nm": 8.8}, "ground_state": {"method": "r²SCAN+rVV10", "program": "dft", "energy_above_hull_meV_per_atom": 0, "magnetic_order": "none"}, "notes_on_the_results": {"notes": ["In this method it is a semimetal, whose few free carriers depend on how the Fermi level is smeared. Their plasma energy comes out about 1.3 eV (1.5 across c and 0.4 along c), which is too rough to count as a value, and the plasmon gets none either.", "Up to 8 eV, the mean ε₂ of the transitions between bands has local peaks of 11 at 0.7 eV and 16 at 2.5 eV. It is already over 1 at 0.3 eV, the lowest energy that is looked at, so no onset is given.", "At 633 nm, depending on the polarisation, it reflects 43% across c and 36% along c, a contrast of 7 points.", "The absorption of a small sphere of it in water has no strong, clear peak between 0.5 and 5 eV, but rises to 59 μm² per μm³ by 5 eV. The sphere's plasmon needs ε₁ near −3.5 and a small ε₂.", "From 4.44 eV to 7.33 eV, ε₁ is negative for one polarisation and positive for another, and that is the widest of several such stretches. But to count as hyperbolic it has to be larger in size than ε₂ in both, and no such range is 0.05 eV wide. Within that stretch it comes nearest at 5.08 eV, where ε is −1.5 + 6.8i across c and 2.3 + 7.1i along c."]}, "run_times": {"this_property": ["r²SCAN+rVV10 single point with independent-particle optics (6 atoms, 450 k-points, 99 bands, k·p interpolation between the k-points): 68 s on 4 vCPUs (AMD EPYC)."]}}